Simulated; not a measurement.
{"formula": "TlGaF4", "space_group": "C2/c", "property": "relaxed structure and formation energy", "method": {"name": "r²SCAN", "program": "our DFT code", "known_error": "On oxides and halides in our tests, it missed measured formation enthalpies by 0.07 eV per atom and volumes by 1% on average. Its competing phases and elements may have used any of our builds. Put on one zero, their energies agreed within 0.13 meV per atom in nine of ten, but about one magnetic run in fifty ended in another state."}, "notes": ["A learned potential took the relaxation's first steps, and DFT finished it. No distortion of lower symmetry was looked for, except any that an order of spins or orbitals brings, so the crystal may be unstable against one.", "The values with spin–orbit coupling rest on a further run, with no atom moved. All the others leave it out. In our tests on six compounds, our DFT code and VASP differed by 0.01 eV per atom on average in the coupling's effect on the formation energy.", "The hull is built from a list of measured and predicted phases of these elements, in the same method. Most of those were relaxed by a learned potential and then loosely by DFT, which in a few left the potential's cell as it was.", "Without spin–orbit coupling, which lowers free atoms of Tl, Pb, Bi and Po, the cohesive energy is too high.", "A label such as F1 counts that element's sites, in the structure's order.", "The formation energy is relative to hcp Tl, α-Ga and F₂ molecules.", "Without spin–orbit coupling, the gap in r²SCAN of a halide of Tl or Pb is typically about 10% too narrow.", "With spin–orbit coupling a gap in r²SCAN is usually too narrow, so it needn't be nearer the real one than the gap without."], "values": {"formation_energy_eV_per_atom": -2.636, "energy_above_hull_meV_per_atom": 0, "cohesive_energy_eV_per_atom": 4.04, "band_gap_eV": 4.71, "gap_is_direct": false, "least_direct_gap_eV": 4.72, "density_g_per_cm3": 6.7, "volume_Å3_per_atom": 14.46, "magnetic_order": "none", "formation_energy_with_spin_orbit_eV_per_atom": -2.603, "band_gap_with_spin_orbit_eV": 4.59, "least_direct_gap_with_spin_orbit_eV": 4.59, "dimensions_of_bonding": 3, "is_polar": false, "nearest_neighbours_Å": {"Ga–F": 1.84, "Tl–F": 2.65}, "neighbours": {"Tl": "8 F at 2.65 to 3.12 Å [2 more F at 3.27 Å]", "Ga": "6 F (2 at 1.84, 2 at 1.92 and 2 at 1.93 Å) [GaF₆ octahedron]", "F1": "1 Ga at 1.84 Å and 3 Tl (1 at 2.65, 1 at 2.94 and 1 at 3.08 Å)", "F2": "2 Ga at 1.92 and 1.93 Å (147° apart) and 1 Tl at 3.12 Å"}, "shortest_distances_of_other_pairs_Å": {"Tl–Tl": 3.59, "Ga–Ga": 3.7}, "lowest_mixture_of_other_formulas": [{"formula": "Tl2GaF5", "space_group": "Cmcm", "share_of_atoms": 0.667, "formation_energy_eV_per_atom": -2.456, "structure_is_by_analogy": true}, {"formula": "GaF3", "space_group": "R-3c", "share_of_atoms": 0.333, "formation_energy_eV_per_atom": -2.903, "structure_is_from": "the Materials Project"}], "energy_above_that_mixture_meV_per_atom": -31}, "structure": {"cell": {"a": 13.716, "b": 5.214, "c": 5.244, "beta": 112.25}, "sites": [["Tl", "4e", 0, 0.2353, 0.25], ["Ga", "4c", 0.25, 0.25, 0], ["F", "8f", 0.1094, 0.3322, 0.8428], ["F", "8f", 0.22, 0.0548, 0.2732]], "relaxed_in": "r²SCAN", "before_relaxation": {"source": "a calculated one, made by putting other elements into a structure from the Materials Project or the Crystallography Open Database and relaxing it with the learned potential PET-OMat", "space_group": "C2/c", "cell": {"a": 13.997, "b": 5.35, "c": 5.384, "beta": 112}, "sites": [["Tl", "4e", 0, 0.2426, 0.25], ["Ga", "4c", 0.25, 0.25, 0], ["F", "8f", 0.1097, 0.3271, 0.8473], ["F", "8f", 0.2207, 0.0498, 0.2698]]}}, "notes_on_the_results": {"notes": ["Through its 8 F, Tl shares faces with 2 Tl, edges with 2 Tl and 2 Ga, and corners with 6 Ga. Through its 6 F, Ga shares edges with 2 Tl, and corners with 6 Tl and 4 Ga (Ga–F–Ga 147°).", "Another structure of this formula, one built by analogy with a form of TlAlF₄, in space group I4/mcm, lies 9 meV per atom above the crystal.", "The relaxed crystal is itself among the listed phases, one built by analogy with a form of TlAlF₄.", "No moments survive from a start with parallel spins.", "The band gap is indirect, from a point near k = (0.06, 0.42, −0.31) to the zone-boundary point k = (1, 0, 0). The least direct gap lies at the zone-boundary point k = (1, 0, 0). Here k is in the reciprocal axes of the conventional cell."]}, "run_times": {"relaxation_and_ground_state": ["Our DFT code, r²SCAN single point, 2 runs (12 atoms): 3 s (32 k-points) and 15 s (60 k-points, spin-polarised) on 4 vCPUs (AMD EPYC).", "Our DFT code, r²SCAN relaxation (12 atoms, 60 k-points, 6 steps): 15 s on 4 vCPUs (AMD EPYC).", "Our DFT code, r²SCAN relaxation (12 atoms, 200 k-points, 2 steps): 8 s on 16 vCPUs (AMD EPYC).", "Our DFT code, r²SCAN single point with band energies, 2 runs (12 atoms, 60 k-points): 6 s (bands at 20 k-points) and 8 s (bands at 86 k-points) on 4 vCPUs (AMD EPYC).", "Our DFT code, r²SCAN+SOC single point with band energies, 2 runs (12 atoms, 32 k-points): 7 s (bands at 10 k-points) and 9 s (with a search for the band edges over many further k-points) on 16 vCPUs (AMD EPYC).", "Together these used 9.5 vCPU-minutes."]}}